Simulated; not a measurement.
{"formula": "Li6NI3", "space_group": "I4/m", "property": "refractive index and optical absorption", "method": {"name": "r²SCAN by independent particles, moved to HSE06's gap, without excitons, local fields, phonons or spin–orbit coupling", "program": "dft", "known_error": "In our tests on 54 crystals with direct gaps over 1.2 eV, it missed the refractive index measured below the gap by 3% on average, while Abbe numbers were about a quarter too high, and absorption near the edge was often only half the measured."}, "notes": ["The onsets share the error of HSE06's gap. In our tests on 150 semiconductors to which it gave 1 to 4 eV, HSE06 missed the measured gap by 0.3 eV on average, and was up to about 1 eV too narrow in ionic ones.", "The remaining notes are on the crystal's structure and ground state.", "The gap in r²SCAN is typically 20 to 30% too narrow, by our tests."], "caution": "Some of these results are doubtful; see the notes after them.", "values": {"refractive_index_at_long_wavelengths": 1.99, "electronic_permittivity": 3.95, "refractive_index_at_589_nm": 2.06, "refractive_index_at_589_nm_by_polarisation": {"across c": 2.06, "along c": 2.07}, "birefringence_at_long_wavelengths": 0.006, "birefringence_at_589_nm": 0.003, "abbe_number": 18, "onset_of_direct_absorption_at_1_per_μm_eV": 3.77, "onset_above_band_gap_eV": 0.18, "onset_of_direct_absorption_at_10_per_μm_eV": 4.27, "direct_absorption_at_589_nm_per_μm": 0, "efficiency_of_an_ideal_solar_cell_0.5_μm_thick_by_direct_absorption_percent": 0.3}, "structure": {"cell": {"a": 6.713, "c": 9.568}, "sites": [["Li", "4e", 0, 0, 0.2007], ["Li", "8h", 0.1163, 0.2629, 0], ["N", "2a", 0, 0, 0], ["I", "2b", 0, 0, 0.5], ["I", "4d", 0, 0.5, 0.25]], "relaxed_in": "r²SCAN", "starting_structure": "a calculated one from the Materials Project"}, "ground_state": {"method": "r²SCAN", "program": "dft", "energy_above_hull_meV_per_atom": 15, "magnetic_order": "none"}, "notes_on_the_results": {"notes": ["Every transition is moved up by 0.47 eV, which makes the least direct gap 3.74 eV, as in HSE06. The band gap in HSE06 is 3.59 eV, and without phonons nothing is absorbed between the two.", "The transition across r²SCAN's least direct gap, at Γ, is allowed: its Kane energy 2|p|²/m is 3.88 eV, as a mean over polarisations (3.9 across c and 3.8 along c). That is summed over the 3 transitions within about 0.03 eV of the lowest.", "The polarisations' onsets lie close together: their spread, from where one reaches 1 per μm to where all do, is 0.01 eV.", "Up to 11 eV, the mean ε₂, smoothed by 0.1 eV, has peaks of 3.8 at 5.3 eV and 6.9 at 7.8 eV.", "Spin–orbit coupling, which is left out, narrows the least direct gap by 0.10 eV, and may move the onsets by as much.", "The remaining notes are on the crystal's structure and ground state.", "The crystal's relaxation began in space group Cm with 10 atoms in the primitive cell, and ended within 0.03 Å of the higher symmetry of space group I4/m.", "The competing phase LiI in space group P6_3mc has its ions in tetrahedra, and isn't the usual form, which is rock salt."]}, "run_times": {"this_property": ["HSE06 single point with band energies (10 atoms, 3×3×3 k-mesh, bands at 5 k-points): 15 s on 16 vCPUs (Intel Xeon).", "r²SCAN single point with independent-particle optics (10 atoms, 75 k-points, 79 bands, k·p interpolation between the k-points): 30 s on 4 vCPUs (AMD EPYC).", "r²SCAN single point with independent-particle optics (10 atoms, 75 k-points, 1 k-point for the optics, 20 empty bands): 21 s on 4 vCPUs (Intel Xeon).", "Together these used 7.4 vCPU-minutes."]}}